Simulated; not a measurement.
{"formula": "Ta4MnPt5", "space_group": "P4/mmm", "property": "orbital make-up of the electronic states", "method": {"name": "r²SCAN, with Löwdin's projections of the states", "program": "our DFT code", "known_error": "In our tests on 61 crystals, our DFT code and VASP agreed within 0.05 eV on a centre and 1 point on a share nine times in ten, but another choice of orbitals often changes a share by 10 to 60% of itself, and typically moves a centre by 0.1 eV, or by 0.3 for an early metal's d and 0.7 for a metal's p."}, "notes": ["Our DFT code projects the states on free atoms' orbitals, made orthogonal by Löwdin's method, and our own script averages over energy, so counts and shares are approximate.", "A shell's centre is the mean energy of the middle 80% of its filled states, over all its element's atoms, and its marks are the means around their 10% and 90% points. Its count includes its share of the bonds, so a formally empty shell has one too.", "Energies are from the Fermi level, and states are counted down to −12 eV, or −17 for Ta 5d. A shell may have gaps between its marks, so its centre is a mean and needn't be a level. Weight in a distant band can pull a mark far out, and the centre too.", "Densities of states are of both spins, and are converged to about 5%, except beside narrow peaks and in dips. Those at the Fermi level are averaged over about 0.1 eV, so beside a steep edge they take in its tail.", "The rest of the states lies in shells that aren't named, such as most elements' outer s, or in no orbital, as between the atoms. Most metals' empty p shells aren't projected on, so their neighbours' counts and shares take in part of that weight.", "These states are calculated without spin–orbit coupling, which would split Pt 5d and Ta 5d.", "The remaining notes are on the crystal's structure and ground state.", "r²SCAN can give a metal moments that are too large, or that the real one lacks, and can choose the wrong order."], "values": {"filled_shells": {"Ta 5d": {"electrons_per_atom": 4.0, "centre_eV": -2.87, "lower_mark_eV": -6.3, "upper_mark_eV": -0.6}, "Mn 3d": {"electrons_per_atom": 5.5, "centre_eV": -3.45, "lower_mark_eV": -5.6, "upper_mark_eV": -1.6}, "Pt 5d": {"electrons_per_atom": 8.8, "centre_eV": -4.37, "lower_mark_eV": -6.3, "upper_mark_eV": -2.1}}, "states_at_the_fermi_level_per_eV_per_atom": 0.35, "mean_states_per_eV_per_atom_in_ranges_from_the_fermi_level": {"−1.5 to 0 eV": 0.63, "−0.3 to 0 eV": 0.41, "0 to 0.3 eV": 0.49, "0 to 1.5 eV": 0.7}, "shares_at_the_fermi_level_percent": {"Ta 5d": 59, "Pt 5d": 28, "Mn 3d": 4, "the rest": 9}, "states_at_the_fermi_level_per_eV_per_atom_of_its_element": {"Ta 5d": 0.51, "Mn 3d": 0.13, "Pt 5d": 0.2}}, "structure": {"cell": {"a": 2.813, "c": 20.041}, "sites": [["Ta", "2g", 0, 0, 0.1939], ["Ta", "2g", 0, 0, 0.3981], ["Mn", "1a", 0, 0, 0], ["Pt", "1d", 0.5, 0.5, 0.5], ["Pt", "2h", 0.5, 0.5, 0.0945], ["Pt", "2h", 0.5, 0.5, 0.2956]], "relaxed_in": "r²SCAN", "starting_structure": "a calculated one from the Alexandria database"}, "ground_state": {"method": "r²SCAN", "program": "our DFT code", "energy_above_hull_meV_per_atom": 3, "magnetic_order": "antiferromagnetic"}, "notes_on_the_results": {"notes": ["Within 1.5 eV of the Fermi level the density of states, per eV and atom and averaged over about 0.1 eV, is highest (1.03) at +1.45 eV. Within 1.5 eV of the Fermi level it is lowest (0.35) at the Fermi level."]}, "run_times": {"this_property": ["Our DFT code, r²SCAN single point with density of states (40 atoms, 9×9×9 k-mesh, 17×17×17 k-mesh for the density of states, spin-polarised): 26 min on 16 vCPUs (AMD EPYC)."]}}